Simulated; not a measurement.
{"formula": "Ba2Au4SnSb3", "space_group": "P-4m2", "property": "relaxed structure and formation energy", "method": {"name": "r²SCAN+rVV10", "program": "dft"}, "notes": ["A learned potential took the relaxation's first steps, and DFT finished it. No distortion of lower symmetry was looked for, except any that an order of spins or orbitals brings, so the crystal may be unstable against one.", "The values with spin–orbit coupling rest on a further run, with no atom moved. All the others leave it out.", "The hull is built from a list of measured and predicted phases of these elements, in the same method. Most of those were relaxed by a learned potential and then loosely by DFT, which in a few left the potential's cell as it was.", "In our tests the cohesive energies of 22 transition metals missed by 0.4 eV per atom on average, and a compound carries its elements' errors in proportion.", "The states at the Fermi level are averaged over about 0.1 eV.", "A label such as Au1 counts that element's sites, in the structure's order.", "The formation energy is relative to bcc Ba, fcc Au, grey Sn and rhombohedral Sb.", "Our list of phases has no other structure of this formula, so none was compared."], "values": {"formation_energy_eV_per_atom": -0.672, "energy_above_hull_meV_per_atom": 7, "cohesive_energy_eV_per_atom": 3.83, "band_gap_eV": 0.0, "states_at_fermi_level_per_eV_per_atom": 0.28, "unenhanced_sommerfeld_coefficient_mJ_per_K2_per_mol_of_atoms": 0.65, "density_g_per_cm3": 9.8, "volume_Å3_per_atom": 26.2, "magnetic_order": "none", "formation_energy_with_spin_orbit_eV_per_atom": -0.676, "band_gap_with_spin_orbit_eV": 0.0, "states_at_fermi_level_with_spin_orbit_per_eV_per_atom": 0.29, "dimensions_of_bonding": 3, "is_polar": false, "nearest_neighbours_Å": {"Au–Sb": 2.71, "Au–Sn": 2.82, "Ba–Au": 3.59}, "neighbours": {"Ba": "8 Au (4 at 3.59 and 4 at 3.74 Å), 6 Sb (4 at 3.66 and 2 at 3.78 Å) and 2 Sn at 3.78 Å [1 more Sb at 4.04 Å]", "Au1 and Au2": "4 Sb at 2.81 Å, 4 Au at 3.44 Å and 4 Ba at 3.59 Å", "Au3": "3 Sb (1 at 2.71 and 2 at 2.82 Å), 2 Sn at 2.82 Å and 4 Ba at 3.74 Å", "Sn": "4 Au at 2.82 Å, 4 Sb at 3.44 Å and 4 Ba at 3.78 Å [distorted cuboctahedron]", "Sb1": "4 Au at 2.82 Å, 4 Sn at 3.44 Å and 4 Ba at 3.78 Å [distorted cuboctahedron]", "Sb2": "5 Au (1 at 2.71 and 4 at 2.81 Å) and 4 Ba at 3.66 Å [1 more Ba at 4.04 Å]"}, "lowest_mixture_of_other_formulas": [{"formula": "BaAu2Sb2", "space_group": "P2_1/m", "share_of_atoms": 0.5, "formation_energy_eV_per_atom": -0.668, "structure_is_from": "the Materials Project"}, {"formula": "BaAuSb", "space_group": "P6_3/mmc", "share_of_atoms": 0.3, "formation_energy_eV_per_atom": -1.061, "structure_is_from": "the Materials Project"}, {"formula": "AuSn", "space_group": "P6_3/mmc", "share_of_atoms": 0.2, "formation_energy_eV_per_atom": -0.135, "structure_is_from": "the Materials Project"}], "energy_above_that_mixture_meV_per_atom": 7}, "structure": {"cell": {"a": 4.869, "c": 11.051}, "sites": [["Ba", "2g", 0, 0.5, 0.2389], ["Au", "1a", 0, 0, 0], ["Au", "1b", 0.5, 0.5, 0], ["Au", "2g", 0, 0.5, 0.6282], ["Sn", "1c", 0.5, 0.5, 0.5], ["Sb", "1d", 0, 0, 0.5], ["Sb", "2g", 0, 0.5, 0.8733]], "relaxed_in": "r²SCAN+rVV10", "before_relaxation": {"source": "a calculated one from the Alexandria database", "space_group": "P-4m2", "cell": {"a": 4.916, "c": 11.321}, "sites": [["Ba", "2g", 0, 0.5, 0.2382], ["Au", "1a", 0, 0, 0], ["Au", "1b", 0.5, 0.5, 0], ["Au", "2g", 0, 0.5, 0.6306], ["Sn", "1c", 0.5, 0.5, 0.5], ["Sb", "1d", 0, 0, 0.5], ["Sb", "2g", 0, 0.5, 0.8734]]}}, "notes_on_the_results": {"notes": ["No lower state came from starting with parallel spins."], "on_the_method": {"known_error": "On compounds with a large volume per atom in our tests, it missed measured formation enthalpies by 0.06 eV per atom and volumes by 1.7% on average. Its competing phases and elements may have used any of our builds. Put on one zero, their energies agreed within 0.13 meV per atom in nine of ten, but about one magnetic run in fifty ended in another state."}}, "run_times": {"relaxation_and_ground_state": ["The learned potential PET-MAD, first guess at the structure, which DFT may not use (10 atoms): 13 s on 4 vCPUs (AMD EPYC).", "r²SCAN+rVV10 single point, 5 runs (10 atoms): from 15 s (128 k-points, light settings) to 40 s (384 k-points) on 4 vCPUs (AMD EPYC), summing to 1.9 min.", "r²SCAN+rVV10 relaxation (10 atoms, 144 k-points, 5 steps): 11 s on 16 vCPUs (Intel Xeon).", "r²SCAN+rVV10 single point with band energies (10 atoms, 192 k-points, bands at 104 k-points): 16 s on 16 vCPUs (AMD EPYC).", "r²SCAN+rVV10 single point with density of states (10 atoms, 72 k-points, 576-point k-mesh for the density of states): 15 s on 16 vCPUs (AMD EPYC).", "r²SCAN+rVV10+SOC single point with density of states (10 atoms, 72 k-points, 576-point k-mesh for the density of states): 32 s on 16 vCPUs (AMD EPYC).", "Together these used 28 vCPU-minutes."]}}